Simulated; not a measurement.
{"formula": "La6ScTe8", "space_group": "R-3", "property": "relaxed structure and formation energy", "method": {"name": "r²SCAN+rVV10", "program": "dft", "known_error": "On compounds with a large volume per atom in our tests, it missed measured formation enthalpies by 0.06 eV per atom and volumes by 1.7% on average. Its competing phases and elements may have used any of our builds. Put on one zero, their energies agreed within 0.13 meV per atom in nine of ten, but about one magnetic run in fifty ended in another state."}, "notes": ["A learned potential took the relaxation's first steps, and DFT finished it. No distortion of lower symmetry was looked for, except any that an order of spins or orbitals brings, so the crystal may be unstable against one.", "The values with spin–orbit coupling rest on a further run, with no atom moved and the spins started along c. All the others leave it out.", "The hull is built from a list of measured and predicted phases of these elements, in the same method. Most of those were relaxed by a learned potential and then loosely by DFT, which in a few left the potential's cell as it was.", "In our tests the cohesive energies of 22 transition metals missed by 0.4 eV per atom on average, and a compound carries its elements' errors in proportion.", "The states at the Fermi level are averaged over about 0.1 eV.", "A label such as Te1 counts that element's sites, in the structure's order.", "The formation energy is relative to double hcp La, hcp Sc (ferromagnetic in r²SCAN+rVV10, unlike the real metal; the moments lower that metal by about 40 meV per Sc atom) and trigonal Te.", "Our list of phases has no other structure of this formula, so none was compared.", "r²SCAN+rVV10 can give a metal moments that are too large, or that the real one lacks, and can choose the wrong order."], "values": {"formation_energy_eV_per_atom": -1.709, "energy_above_hull_meV_per_atom": 86, "cohesive_energy_eV_per_atom": 5.02, "band_gap_eV": 0.0, "states_at_fermi_level_per_eV_per_atom": 0.4, "unenhanced_sommerfeld_coefficient_mJ_per_K2_per_mol_of_atoms": 0.95, "density_g_per_cm3": 6.35, "volume_Å3_per_atom": 33.12, "magnetic_order": "antiferromagnetic", "kind_of_order_is_decided_in_this_method": true, "net_moment_μB_per_formula_unit": 0.0, "formation_energy_with_spin_orbit_eV_per_atom": -1.702, "band_gap_with_spin_orbit_eV": 0.0, "states_at_fermi_level_with_spin_orbit_per_eV_per_atom": 0.4, "dimensions_of_bonding": 3, "is_polar": false, "nearest_neighbours_Å": {"Sc–Te": 2.99, "La–Te": 3.18}, "neighbours": {"La": "7 Te at 3.18 to 3.45 Å and 1 La at 3.78 Å", "Sc": "6 Te at 2.99 Å [ScTe₆ octahedron]", "Te1": "6 La (3 at 3.29 and 3 at 3.35 Å)", "Te2": "1 Sc at 2.99 Å and 5 La at 3.18 to 3.45 Å"}, "shortest_distances_of_other_pairs_Å": {"La–Sc": 3.96}, "lowest_mixture_of_other_formulas": [{"formula": "LaTe", "space_group": "Fm-3m", "share_of_atoms": 0.587, "formation_energy_eV_per_atom": -1.842, "structure_is_from": "the Materials Project"}, {"formula": "La2Te3", "space_group": "Pnma", "share_of_atoms": 0.267, "formation_energy_eV_per_atom": -1.885, "structure_is_by_analogy": true}, {"formula": "Sc5Te6", "space_group": "P-3m1", "share_of_atoms": 0.147, "formation_energy_eV_per_atom": -1.443, "structure_is_by_analogy": true}], "energy_above_that_mixture_meV_per_atom": 86}, "structure": {"cell": {"a": 9.449, "c": 19.276}, "sites": [["La", "18f", -0.0018, 0.385, 0.9196], ["Sc", "3a", 0, 0, 0], ["Te", "6c", 0, 0, 0.3285], ["Te", "18f", 0.0041, 0.2634, 0.0876]], "relaxed_in": "r²SCAN+rVV10", "before_relaxation": {"source": "a calculated one from the Alexandria database", "space_group": "R-3", "cell": {"a": 9.475, "c": 19.352}, "sites": [["La", "18f", 0.0015, 0.3857, 0.9197], ["Sc", "3a", 0, 0, 0], ["Te", "6c", 0, 0, 0.3306], ["Te", "18f", 0.0053, 0.2648, 0.0872]]}}, "notes_on_the_results": {"notes": ["Through its 7 Te, La shares faces with 3 La and 1 Sc, edges with 7 La, and corners with 6 La and 2 Sc. Through its 6 Te, Sc shares faces with 6 La, and corners with 12 La."]}, "run_times": {"relaxation_and_ground_state": ["The learned potential PET-MAD, first guess at the structure, which DFT may not use (15 atoms): 15 s on 4 vCPUs (AMD EPYC).", "r²SCAN+rVV10 single point, 2 runs (15 atoms, 3×3×3 k-mesh, spin-polarised): 34 s (light settings) and 73 s on 4 vCPUs (Intel Xeon).", "r²SCAN+rVV10 single point, 15 runs: from 12 s (15 atoms, 80 k-points, spin-polarised, light settings) to 1.7 min (30 atoms, 48 k-points, spin-polarised, light settings) on 16 vCPUs, summing to 8.5 min.", "r²SCAN+rVV10 relaxation, 3 runs (spin-polarised): from 31 s (15 atoms, 80 k-points, 5 steps) to 8.2 min (30 atoms, 48 k-points, 11 steps) on 16 vCPUs, summing to 11 min.", "r²SCAN+rVV10 single point with band energies (30 atoms, 108 k-points, bands at 50 k-points, spin-polarised): 2.9 min on 16 vCPUs (Intel Xeon).", "r²SCAN+rVV10 single point with density of states (30 atoms, 25 k-points, 200-point k-mesh for the density of states, spin-polarised): 3.0 min on 16 vCPUs (Intel Xeon).", "r²SCAN+rVV10+SOC single point with density of states (30 atoms, 25 k-points, 200-point k-mesh for the density of states): 21 min on 16 vCPUs (AMD EPYC).", "Together these used 12 vCPU-hours."]}}